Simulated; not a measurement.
{"formula": "C32H32N2O4Zn", "space_group": "C2", "property": "electric field gradients and quadrupole couplings", "method": {"name": "r²SCAN+rVV10", "program": "dft", "known_error": "In our tests on 74 crystals, 83 quadrupole couplings of various elements lay typically 10% from the measured ones, and within 25% four times in five, though small ones can be far off."}, "notes": ["The gradients are for atoms at rest. Vzz is the tensor's principal value of largest size. A coupling is the size of eQVzz/h, for the isotope's tabulated quadrupole moment Q (Stone, IAEA, INDC(NDS)-0833, 2021). A site's number counts its element's sites in the structure's order.", "Our tests had no ²H, and no ¹⁴N in a molecule. Where water or a CH₃, NH₃ or NH₄ group turns, a measured coupling is an average, and can be far smaller.", "The remaining notes are on the crystal's structure and ground state.", "In a crystal of molecules, the gap in r²SCAN+rVV10 was typically 35 to 45% narrower than by G₀W₀ in our tests."], "caution": "Some of these results are doubtful; see the notes after them.", "values": {"sites": {"N": {"Vzz_1e21_V_per_m2": -4.54, "asymmetry": 0.6, "Vzz_axis": "at 49° to its shortest bond (to C)", "isotope": "14N", "quadrupole_coupling_size_MHz": 2.24, "highest_NQR_line_MHz": 2.02}, "H1": {"Vzz_1e21_V_per_m2": 2.91, "asymmetry": 0.06, "isotope": "2H", "quadrupole_coupling_size_MHz": 0.201, "highest_NQR_line_MHz": 0.154}, "H2": {"Vzz_1e21_V_per_m2": 2.89, "asymmetry": 0.07, "isotope": "2H", "quadrupole_coupling_size_MHz": 0.2, "highest_NQR_line_MHz": 0.153}, "H3": {"Vzz_1e21_V_per_m2": 2.91, "asymmetry": 0.07, "isotope": "2H", "quadrupole_coupling_size_MHz": 0.201, "highest_NQR_line_MHz": 0.154}, "H4": {"Vzz_1e21_V_per_m2": 2.9, "asymmetry": 0.06, "isotope": "2H", "quadrupole_coupling_size_MHz": 0.2, "highest_NQR_line_MHz": 0.153}, "H5": {"Vzz_1e21_V_per_m2": 2.9, "asymmetry": 0.06, "isotope": "2H", "quadrupole_coupling_size_MHz": 0.2, "highest_NQR_line_MHz": 0.153}, "H6": {"Vzz_1e21_V_per_m2": 2.88, "asymmetry": 0.06, "isotope": "2H", "quadrupole_coupling_size_MHz": 0.199, "highest_NQR_line_MHz": 0.152}, "H7": {"Vzz_1e21_V_per_m2": 2.88, "asymmetry": 0.06, "isotope": "2H", "quadrupole_coupling_size_MHz": 0.199, "highest_NQR_line_MHz": 0.152}, "H8": {"Vzz_1e21_V_per_m2": 2.69, "asymmetry": 0.07, "isotope": "2H", "quadrupole_coupling_size_MHz": 0.186, "highest_NQR_line_MHz": 0.142}, "H9": {"Vzz_1e21_V_per_m2": 2.75, "asymmetry": 0.08, "isotope": "2H", "quadrupole_coupling_size_MHz": 0.19, "highest_NQR_line_MHz": 0.146}, "H10": {"Vzz_1e21_V_per_m2": 2.82, "asymmetry": 0.02, "isotope": "2H", "quadrupole_coupling_size_MHz": 0.195, "highest_NQR_line_MHz": 0.148}, "H11": {"Vzz_1e21_V_per_m2": 2.79, "asymmetry": 0.01, "isotope": "2H", "quadrupole_coupling_size_MHz": 0.193, "highest_NQR_line_MHz": 0.145}, "H12": {"Vzz_1e21_V_per_m2": 2.79, "asymmetry": 0.01, "isotope": "2H", "quadrupole_coupling_size_MHz": 0.193, "highest_NQR_line_MHz": 0.145}, "H13": {"Vzz_1e21_V_per_m2": 2.55, "asymmetry": 0.04, "isotope": "2H", "quadrupole_coupling_size_MHz": 0.176, "highest_NQR_line_MHz": 0.134}, "H14": {"Vzz_1e21_V_per_m2": 2.57, "asymmetry": 0.09, "isotope": "2H", "quadrupole_coupling_size_MHz": 0.178, "highest_NQR_line_MHz": 0.137}, "H15": {"Vzz_1e21_V_per_m2": 2.69, "asymmetry": 0.08, "isotope": "2H", "quadrupole_coupling_size_MHz": 0.186, "highest_NQR_line_MHz": 0.143}, "H16": {"Vzz_1e21_V_per_m2": 2.85, "asymmetry": 0.1, "isotope": "2H", "quadrupole_coupling_size_MHz": 0.197, "highest_NQR_line_MHz": 0.152}, "Zn": {"Vzz_1e21_V_per_m2": -5.71, "asymmetry": 0.86, "isotope": "67Zn", "quadrupole_coupling_size_MHz": 16.8, "highest_NQR_line_MHz": 4.55}, "C1": {"Vzz_1e21_V_per_m2": 2.92, "asymmetry": 0.12}, "C2": {"Vzz_1e21_V_per_m2": 2.79, "asymmetry": 0.27}, "C3": {"Vzz_1e21_V_per_m2": 2.98, "asymmetry": 0.13}, "C4": {"Vzz_1e21_V_per_m2": 2.07, "asymmetry": 0.28}, "C5": {"Vzz_1e21_V_per_m2": 2.81, "asymmetry": 0.22}, "C6": {"Vzz_1e21_V_per_m2": -2.76, "asymmetry": 0.9}, "C7": {"Vzz_1e21_V_per_m2": 3.01, "asymmetry": 0.07}, "C8": {"Vzz_1e21_V_per_m2": 2.63, "asymmetry": 0.43}, "C9": {"Vzz_1e21_V_per_m2": 2.69, "asymmetry": 0.3}, "C10": {"Vzz_1e21_V_per_m2": 1.19, "asymmetry": 0.47}, "C11": {"Vzz_1e21_V_per_m2": 3.83, "asymmetry": 0.26}, "C12": {"Vzz_1e21_V_per_m2": -3.04, "asymmetry": 0.57}, "C13": {"Vzz_1e21_V_per_m2": 2.74, "asymmetry": 0.42}, "C14": {"Vzz_1e21_V_per_m2": 2.05, "asymmetry": 0.21}, "C15": {"Vzz_1e21_V_per_m2": 4.41, "asymmetry": 0.09}, "C16": {"Vzz_1e21_V_per_m2": 0.7, "asymmetry": 0.2}, "O1": {"Vzz_1e21_V_per_m2": 13.1, "asymmetry": 0.57, "isotope": "17O", "quadrupole_coupling_size_MHz": 8.1, "highest_NQR_line_MHz": 2.3}, "O2": {"Vzz_1e21_V_per_m2": 17.6, "asymmetry": 0.8, "isotope": "17O", "quadrupole_coupling_size_MHz": 10.9, "highest_NQR_line_MHz": 2.98}}}, "structure": {"cell": {"a": 17.445, "b": 8.312, "c": 12.057, "beta": 132.54}, "sites": [["N", "4c", 0.1338, -0.0091, 0.1448], ["H", "4c", 0.0538, 0.9111, 0.6151], ["H", "4c", -0.0074, 0.3435, 0.3238], ["H", "4c", 0.0616, 0.5577, 0.2692], ["H", "4c", 0.0635, 0.6796, 0.4591], ["H", "4c", 0.0556, 0.6663, -0.0103], ["H", "4c", 0.0936, 0.2573, 0.5882], ["H", "4c", 0.1657, 1.0212, 0.8679], ["H", "4c", 0.129, 0.4402, 0.1886], ["H", "4c", 0.1678, 0.3977, 0.0881], ["H", "4c", 0.1705, 0.551, 0.7296], ["H", "4c", 0.2439, 0.1369, 0.0891], ["H", "4c", 0.1802, 0.4675, 0.8736], ["H", "4c", 0.2273, 0.8032, 0.1792], ["H", "4c", 0.2445, 0.9018, 0.3585], ["H", "4c", 0.2662, 0.8049, 0.7337], ["H", "4c", 0.2391, 0.4191, 0.4471], ["Zn", "2a", 0, 0.107, 0], ["C", "4c", -0.0126, 0.6604, 0.7605], ["C", "4c", 0.013, 0.728, 0.3456], ["C", "4c", 0.052, 0.8572, 0.6951], ["C", "4c", 0.0519, 0.2512, 0.3753], ["C", "4c", 0.0529, 0.7219, 0.9057], ["C", "4c", 0.0665, 0.1794, 0.284], ["C", "4c", 0.1162, 0.9201, 0.84], ["C", "4c", 0.1176, 0.8532, 0.9472], ["C", "4c", 0.1078, 0.2037, 0.5216], ["C", "4c", 0.1459, 0.0589, 0.3541], ["C", "4c", 0.176, 0.9792, 0.2833], ["C", "4c", 0.1838, 0.0828, 0.5883], ["C", "4c", 0.1906, 0.911, 0.1086], ["C", "4c", 0.2029, 0.013, 0.5054], ["C", "4c", 0.1954, 0.4147, 0.1997], ["C", "4c", 0.2243, 0.5233, 0.8496], ["O", "4c", 0.0083, 0.2266, 0.1449], ["O", "4c", 0.2334, 0.0454, 0.7337]], "relaxed_in": "r²SCAN+rVV10", "starting_structure": "a measured one from the Crystallography Open Database"}, "ground_state": {"method": "r²SCAN+rVV10", "program": "dft", "energy_above_hull_meV_per_atom": 184, "magnetic_order": "none"}, "notes_on_the_results": {"notes": ["By Löwdin's projections, N's p orbital along the axis of Vzz holds 1.54 electrons, and the two across it 1.25 each on average. These counts move charge from anions to cations, so they compare only between sites with like neighbours, and to about 0.03 electron. In our tests such counts followed large changes of a gradient, but not always those of about 10%.", "Where the asymmetry is near 1, Vzz's sign and axis say little.", "The remaining notes are on the crystal's structure and ground state.", "The crystal's relaxation moved far from the starting structure.", "Its volume ends 8% smaller than in the measured structure from which it began. The calculation leaves out thermal and zero-point expansion."]}, "run_times": {"this_property": ["r²SCAN+rVV10 single point with electric field gradients (71 atoms, 72 k-points): 33 s on 16 vCPUs (AMD EPYC).", "r²SCAN+rVV10 single point (71 atoms, 72 k-points): 69 s on 16 vCPUs (Intel Xeon).", "Together these used 27 vCPU-minutes."]}}